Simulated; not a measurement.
{"formula": "C4H20N4O6P2Zn", "space_group": "P2_1/c", "property": "band gap under pressure", "method": {"name": "r²SCAN+rVV10, from cells of slightly less and more volume with the shape and atoms relaxed, at 0 K", "program": "dft", "known_error": "In our tests of r²SCAN on nine mostly stiff crystals without moments, the gap's dE/d ln V was on average 1.0 eV from the measured one and its dE/dP 7 meV per GPa, though a soft crystal's error per GPa can be many times that."}, "notes": ["The remaining notes are on the crystal's structure and ground state.", "The gap in r²SCAN+rVV10 is typically 20 to 30% too narrow, by our tests."], "caution": "Some of these results are doubtful; see the notes after them.", "values": {"gap_slope_with_pressure_meV_per_GPa": null, "gap_slope_with_log_volume_eV": null, "least_direct_gap_slope_with_log_volume_eV": null, "hydrostatic_bulk_modulus_GPa": null}, "structure": {"cell": {"a": 5.616, "b": 16.787, "c": 6.252, "beta": 89.72}, "sites": [["N", "4e", 0.1044, 0.1191, 0.9371], ["N", "4e", 0.2304, 0.5435, 0.2338], ["H", "4e", 0.0348, 0.7196, 0.7339], ["H", "4e", 0.0697, 0.0812, 0.4399], ["H", "4e", 0.1131, 0.6585, 0.1541], ["H", "4e", 0.1764, 0.1474, 0.0669], ["H", "4e", 0.2164, 0.6837, 0.5216], ["H", "4e", 0.2413, 0.1197, 0.8281], ["H", "4e", 0.2867, 0.4942, 0.1529], ["H", "4e", 0.3844, 0.5677, 0.2894], ["H", "4e", 0.4336, 0.1835, 0.3823], ["H", "4e", 0.4424, 0.2554, 0.2195], ["Zn", "2a", 0, 0, 0], ["C", "4e", 0.0947, 0.6656, 0.6505], ["C", "4e", 0.1157, 0.599, 0.0836], ["P", "4e", 0.2726, 0.6034, 0.8279], ["O", "4e", 0.2773, 0.5207, 0.7312], ["O", "4e", 0.416, 0.1981, 0.2314], ["O", "4e", 0.487, 0.1427, 0.6354]], "relaxed_in": "r²SCAN+rVV10", "starting_structure": "a measured one from the Crystallography Open Database"}, "ground_state": {"method": "r²SCAN+rVV10", "program": "dft", "energy_above_hull_meV_per_atom": 129, "band_gap_eV": 4.58, "magnetic_order": "none"}, "notes_on_the_results": {"notes": ["Under pressure the structure rearranges, with atoms moving by up to 0.15 Å, so the numbers that follow may be far off, and don't count as results. With 2% less and more volume (steps of 0.02 in ln V), and the shape and atoms relaxed, the pressure changes by +0.64 and −0.50 GPa, which is a bulk modulus of 28.5 GPa. Each 1% of volume changes a by −0.01%, b by 0.75% and c by 0.26%, and the angles too. The r²SCAN+rVV10 gap changes by +15 meV when squeezed and by −25 meV when stretched. Those make no single slope. The squeezed side alone gives a dE/d ln V of −0.75 eV and the stretched side −1.23, and neither counts as a result. The least direct gap changes by +13 meV when squeezed and by −26 meV when stretched. Those make no single slope. The squeezed side alone gives a dE/d ln V of −0.64 eV and the stretched side −1.31, and neither counts as a result."]}, "run_times": {"this_property": ["r²SCAN+rVV10 relaxation in a fixed cell, 9 runs (74 atoms, 72 k-points): from 30 s (1 step) to 2.0 min (10 steps) on 16 vCPUs (AMD EPYC), summing to 11 min.", "r²SCAN+rVV10 single point with band energies, 3 runs (74 atoms, 16 k-points): from 16 s (bands at 36 k-points) to 23 s (bands at 42 k-points) on 16 vCPUs (AMD EPYC), summing to 59 s.", "Together these used 3.2 vCPU-hours."]}}